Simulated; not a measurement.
{"title": "A matched pair for the selective deposition of HfO₂: HfCl₄, with SiMe₃(NMe₂) as the inhibitor, on CoSi₂(111) and on SiO₂", "precursor": "HfCl₄ [hafnium tetrachloride]", "inhibitor": "SiMe₃(NMe₂) [(dimethylamino)trimethylsilane]", "co-reactant": "H₂O [water]", "series": ["Selective deposition: HfCl₄ [hafnium tetrachloride], after SiMe₃(NMe₂) [(dimethylamino)trimethylsilane], on two surfaces. The first is each member in turn, and the second is amorphous SiO₂ with 4.1 OH per nm²"], "method": "Plane-wave PAW DFT, on periodic slabs. Learned potentials quenched any glass and proposed the poses and paths, and r²SCAN+rVV10 refined the lowest, so it gives the structures, bond lengths and charges. The other functionals' energies are single points on those structures, with hybrids only where the slab has a gap. A lower pose or path may exist, and only a few sorts of first reaction were searched. On a layer those were up to three sorts at what is left of the surface, and one attack on the inhibitor.", "known_errors": "Such calculations failed our test of whether they predict a measured selectivity. A kinetic rule, which we fixed beforehand, turned their energies into a call of growth on one surface, on the other, or with no selectivity. It was right for 22 of 50 published cases (44%), where always saying “no selectivity” is right for 25. Of the 25 selective cases it got 6 and had 3 backwards, and it called 9 of the other 25 selective. Where all the functionals agreed it was right for 19 of 38. On 24 further cases it got 11, as does that same guess. This tests the slabs, the energies and that rule together, and says nothing of any one energy's accuracy. The simpler comparisons of rates that are given here weren't tested themselves, and neither they nor the methods' agreement should be read as a forecast of whether or where a film grows. Each surface is one small, ideal patch, which is taken to stay as it is. A rate is that of the most reactive site that was found, however scarce, so a face with few such sites can seem as reactive as one with many. Steps, grain boundaries, dirt, later reactions, the precursor's decomposition in the gas and the growth of nuclei are left out, so a ratio of first steps' rates isn't a film's selectivity. This method's transition states missed our check against measurements: r²SCAN+rVV10 put 18 of 19, mostly of small molecules on silicon and metals, lower against the gas than experiments do, and was off by 0.38 eV on average (76% of their mean size, or 3.7 decades in a rate at 250 °C), and rev-vdW-DF2 by 0.30 eV (59%). A second check judged r²SCAN+rVV10's mean errors by pass marks that we fixed beforehand. Its measurements are mostly of small molecules, and its desorptions mostly of weakly bound ones, near 200 K. The 55 free-energy barriers to desorption from metals were 22% off, mostly too high, which passes, but is no better than guessing one value for all (rev-vdW-DF2 was 30% off, mostly too low, and misses). Without Au and Ag r²SCAN+rVV10's error is 32%, which would miss. The 31 on bare oxides and graphite were 18% off, which passes (rev-vdW-DF2 was 29% off, and misses). The 20 prefactors of desorption were 1.5 decades off, mostly too high, which only just passes, but is no better than guessing one value for all. The 16 free-energy barriers to a first reaction on metals were 26% off, mostly too low, which misses (rev-vdW-DF2 was 26% off, mostly too low, and misses). The 14 free-energy barriers to a layer's decomposition on metals were 51% off, mostly too high, which misses, and is no better than guessing one value for all (rev-vdW-DF2 was 50% off, and misses). The worst was four times too high, in a perfect layer that left its fragments no free site, and 3 more layers gave no value. The 10 chances that a precursor reacts at a collision were 4.2 decades off, too high in 8, which misses, and is no better than guessing one value for all (rev-vdW-DF2 was 4.0 decades off, too high in 8, and misses). About half of those references are our estimates from the dose that saturates a face, whereas the calculation is for its best site. The 12 chances that H₂ or CH₄ reacts at a collision with a metal were 1.6 decades off, too high in 12, which passes (rev-vdW-DF2 was 1.0 decades off, too high in 10, and passes). The 43 full layers' densities were 27% off, which misses. On metals the outcome was right for 42 of 43 molecules that react on heating, and 18 of 27 that leave whole, which misses. Another 5 of its slowest cases hadn't ended. No rate was checked for a precursor of Mo, Ru or Hf, on a native oxide, or for any precursor on a layer. The SiO₂ slab isn't in its lowest form. The values here count from the slab as it was prepared, unless they say otherwise.", "definitions": "Energies are electronic ones, in eV, with no zero-point term. A binding energy, a top and a reaction energy count from the surface and the molecule apart, and are negative where they lie lower. A reaction's top is its highest saddle, or what stands in for one, and its products may lie higher still. Its barrier is that top above the whole molecule's bound state, as it's given. No barrier was searched between that state and the gas or a path's start, so the desorption barrier is taken as the binding's size. A reaction's values are those of the site where its path was followed, and its product may lie lower at another. A table of the fastest reaction's rates takes each method's own fastest at each temperature. But on a layer each reaction's way in from the gas was followed too, and gives the top where it's the harder step. A layer's loss counts from the intact layer, with any co-reactant apart. It's that of one of the better-held molecules, so a weaker one may go sooner, and the last ones later. A method that has no value for it is given r²SCAN+rVV10's in the fates. Those and the uptakes are a freshly dosed layer's, before any co-reactant. A star marks what is bound to the surface, and ·H a molecule or ligand that has taken up a hydrogen.", "rates": {"about": "Rates are by transition-state theory, from each named method's energies on r²SCAN+rVV10's structures, with a value for each temperature. The spread is the range of the methods' logarithms. rev-vdW-DF2 and optB88-vdW are close kin, so their agreement shows little. Gases are ideal, with their translation, rigid rotation, symmetry number and spin. Calculated vibrations are r²SCAN+rVV10's harmonic ones, of the whole molecule and of the surface's light atoms that it engages. A small imaginary one counts as real, and any under 50 cm⁻¹ is raised to that. Vibrations from the clean face are r²SCAN+rVV10's harmonic ones for the same sort of state without the inhibitor, so they leave out any entropy that crowding takes. Estimated vibrations come from a rule of ours, which turns a gas's rigid motions into soft vibrations and is fitted to calculated ones, so their prefactors are only typical ones. On 919 calculated states, most of them outside that fit, it misses the free energy's thermal part by 12% on average (about 13-fold in a rate at 280 °C), and by far more with bulky ligands, so it's shifted to match a like calculated state where there is one. Every site is taken to cover 0.2 nm², to match the calculated one, to ignore its neighbours and to trap each molecule that strikes it while it's empty. Desorption follows from that by detailed balance. “At once” marks a constant over kT/h, about 10¹³ s⁻¹, where this theory fails and no spread is given. A reaction's rate is how fast an unreacted site is converted for good, if that were its only reaction. A product can fall back until its by-product leaves, or until a further step uses it up, which is assumed to take a second. Only the time that a site spends unreacted is counted, so a rate can exceed that step's. A layer's group that leaves as a molecule counts as lost only once it's in the gas. An H atom that splits off an arriving molecule on a metal is assumed not to return. The rate includes the wait for a molecule, so it can't exceed the collisions, and methods that all reach that limit may still differ on the barrier. Tunnelling, other conformers and a weakly bound molecule's free gliding are left out, so the spread isn't the whole error. These are single steps on an ideal face, and not rates of growth.", "celsius": [150, 250, 350], "pressures_Pa": {"precursor": 10, "inhibitor": 100, "co-reactant": 100}}, "surfaces": {"CoSi₂(111)": {"is": "bare CoSi₂(111), ending in a Si–Co–Si trilayer", "work_function_eV": {"r²SCAN+rVV10": 5.33}}, "SiO₂": {"is": "amorphous SiO₂ with 4.1 OH per nm²", "note": "This is one patch of 1.5 nm² of one glass, whose sites differ from each other and from other patches'. It has strained small rings, and hollows about 5 Å deep.", "slab's_band_edges_from_the_vacuum_eV": {"r²SCAN+rVV10": {"highest_filled": -8.15, "lowest_empty": -1.93}, "HSE06-D3(BJ)": {"highest_filled": -9.09, "lowest_empty": -1.75}}}}, "precursor_on_the_clean_surfaces": {"CoSi₂(111)": {"cell": "1.10 nm², 81 atoms before the gas, 3×3 k-points and 510 eV", "whole_molecule": {"held_by": "2 bonds between its Cl and the face's Si and 1 bond between its Hf and the face's Si", "shortest_distances_Å": {"its Cl to the face's Si": 2.32, "its Hf to the face's Si": 3.31}, "its_most_stretched_bond": "Hf–Cl, by 10%", "bader_charge_of_the_bound_molecule_e": -0.36, "binding_energy_eV": {"r²SCAN+rVV10": -1.15, "rev-vdW-DF2": -0.79, "optB88-vdW": -0.77, "spread": "0.38 eV (33%)"}, "vibrations": "calculated", "desorption": {"log10_prefactor_per_second_at_250_C": 17.0, "log10_rate_constant_per_second": {"r²SCAN+rVV10": [4.6, 7.0, 8.6], "rev-vdW-DF2": [8.9, 10.5, 11.5], "optB88-vdW": [9.2, 10.7, 11.7], "spread": [4.6, 3.7, 3.1]}}}, "fastest_reaction_by_r²SCAN+rVV10_at_250_C": {"equation": "HfCl₄ → HfCl₃* + Cl*", "doubts": ["Some of these results are doubtful; see the notes after them."], "sort": "scission of its Hf–Cl bond", "lengths_at_its_top_Å": {"Hf–Cl, parting": 2.8}, "bader_charge_of_the_gas's_atoms_at_its_end_e": -0.28, "reaction_energy_eV": {"r²SCAN+rVV10": -1.26, "rev-vdW-DF2": -0.97, "optB88-vdW": -0.97, "spread": "0.29 eV (23%)"}, "vibrations": "calculated and estimated", "log10_prefactor_per_second_at_250_C": 13.1, "notes_on_the_results": {"doubts": ["By r²SCAN+rVV10 at 250 °C its product mostly falls back, so its rate rests on the assumed further step, and would be higher if that is quicker, as when its parts move apart on the metal or one of them desorbs.", "Its top has no imaginary vibration among the atoms that were moved, so it's very flat, or needs more of the face to move.", "One of its bonds parts where no saddle was located, so its saddle is that of another stage."]}}}, "SiO₂": {"cell": "1.45 nm², 101 atoms before the gas, 1×1 k-points and 540 eV", "whole_molecule": {"held_by": "2 bonds between its Hf and the face's O and 2 hydrogen bonds between its Cl and the face's H", "shortest_distances_Å": {"its Hf to the face's O": 2.32, "its Cl to the face's H": 2.36}, "its_most_stretched_bond": "Hf–Cl, by 6%", "bader_charge_of_the_bound_molecule_e": -0.04, "binding_energy_eV": {"r²SCAN+rVV10": -1.32, "optB88-vdW": -1.28, "HSE06-D3(BJ)": -1.36, "ωB97M-V": -1.44}, "vibrations": "calculated", "desorption": {"log10_prefactor_per_second_at_250_C": 17.4, "log10_rate_constant_per_second": {"r²SCAN+rVV10": [3.0, 7.6], "rev-vdW-DF2": [6.4, 8.5, 9.9], "optB88-vdW": [3.5, 6.2, 8.0], "HSE06-D3(BJ)": [2.5, 5.4, 7.3], "ωB97M-V": [1.6, 4.6, 6.7]}}}, "fastest_reaction_by_r²SCAN+rVV10_at_250_C": {"equation": "O–H* + HfCl₄ → O–HfCl₃* + HCl", "sort": "exchange of its Cl with the face's O–H", "lengths_at_its_top_Å": {"O–H, parting": 1.39, "H–Cl, forming": 1.43, "Hf–O, forming": 2.1}, "reaction_energy_with_the_by_product_in_the_gas_eV": {"r²SCAN+rVV10": -0.56, "rev-vdW-DF2": -0.43, "optB88-vdW": -0.59, "HSE06-D3(BJ)": -0.66, "ωB97M-V": -0.67, "spread": "0.24 eV (43%)"}, "desorption_barrier_of_the_by_product_eV": {"r²SCAN+rVV10": 0.5, "rev-vdW-DF2": 0.4, "optB88-vdW": 0.49, "HSE06-D3(BJ)": 0.43, "ωB97M-V": 0.49, "spread": "0.10 eV (20%)"}, "vibrations": "calculated", "log10_prefactor_per_second_at_250_C": 12.5}}}, "inhibitor_on_the_clean_surfaces": {"CoSi₂(111)": {"cell": "1.10 nm², 81 atoms before the gas, 3×3 k-points and 510 eV", "whole_molecule": {"held_by": "1 bond between its N and the face's Si", "shortest_distances_Å": {"its N to the face's Si": 2.08}, "its_most_stretched_bond": "Si–N, by 7%", "bader_charge_of_the_bound_molecule_e": -0.04, "binding_energy_eV": {"r²SCAN+rVV10": -1.11, "rev-vdW-DF2": -0.92, "optB88-vdW": -0.97, "spread": "0.19 eV (17%)"}, "vibrations": "calculated", "desorption": {"log10_prefactor_per_second_at_250_C": 19.1, "log10_rate_constant_per_second": {"r²SCAN+rVV10": [7.3, 9.6, 11.1], "rev-vdW-DF2": [9.7, 11.5, 12.7], "optB88-vdW": [9.0, 10.9, 12.2], "spread": [2.4, 1.9, 1.6]}}}, "fastest_reaction_by_r²SCAN+rVV10_at_250_C": {"equation": "SiMe₃(NMe₂) → C₅H₁₄NSi* + H*, by C–H scission", "doubts": ["Some of these results are doubtful; see the notes after them."], "sort": "scission of one of its C–H bonds", "lengths_at_its_top_Å": {"C–H, parting": 1.72}, "bader_charge_of_the_gas's_atoms_at_its_end_e": -0.78, "vibrations": "calculated", "log10_prefactor_per_second_at_250_C": 14.9, "notes_on_the_results": {"doubts": ["By r²SCAN+rVV10 at 250 °C its H could return within a second, so its rate holds only if that H is carried off."]}}, "other_reactions": [{"equation": "SiMe₃(NMe₂) → SiMe₃* + NMe₂*", "notes_on_the_results": {"doubts": ["At 250 °C its product mostly falls back."]}}]}, "SiO₂": {"cell": "1.45 nm², 101 atoms before the gas, 1×1 k-points and 540 eV", "whole_molecule": {"held_by": "1 hydrogen bond between its N and the face's H", "shortest_distances_Å": {"its N to the face's H": 1.61}, "its_most_stretched_bond": "Si–N, by 3%", "bader_charge_of_the_bound_molecule_e": 0.12, "binding_energy_eV": {"r²SCAN+rVV10": -1.08, "rev-vdW-DF2": -1.06, "optB88-vdW": -1.3, "HSE06-D3(BJ)": -1.18, "ωB97M-V": -1.06, "spread": "0.24 eV (22%)"}, "vibrations": "calculated", "desorption": {"log10_prefactor_per_second_at_250_C": 18.4, "log10_rate_constant_per_second": {"r²SCAN+rVV10": [6.5, 8.8, 10.3], "rev-vdW-DF2": [9.0, 10.5], "optB88-vdW": [4.0, 6.7, 8.6], "HSE06-D3(BJ)": [5.4, 9.6], "ωB97M-V": [6.9, 9.1, 10.6]}}}, "fastest_reaction_by_r²SCAN+rVV10_at_250_C": {"equation": "O–H* + SiMe₃(NMe₂) → O–SiMe₃* + HNMe₂", "doubts": ["Some of these results are doubtful; see the notes after them."], "sort": "exchange of its NMe₂ with the face's O–H", "lengths_at_its_top_Å": {"O–H, parting": 2.16, "H–N, forming": 1.02, "Si–O, forming": 1.93}, "reaction_energy_with_the_by_product_in_the_gas_eV": {"r²SCAN+rVV10": -0.99, "rev-vdW-DF2": -0.92, "optB88-vdW": -1.02, "HSE06-D3(BJ)": -1.01, "ωB97M-V": -1.0, "spread": "0.10 eV (10%)"}, "desorption_barrier_of_the_by_product_eV": {"r²SCAN+rVV10": 0.51, "rev-vdW-DF2": 0.47, "optB88-vdW": 0.66, "HSE06-D3(BJ)": 0.54, "ωB97M-V": 0.54, "spread": "0.19 eV (37%)"}, "vibrations": "calculated", "log10_prefactor_per_second_at_250_C": 12.1, "notes_on_the_results": {"doubts": ["An approximate top stands in for its transition state, so its rate is rough.", "Its top is a saddle that a separate search of ours found, and wasn't converged again here."]}}}}, "inhibitor_layers": {"CoSi₂(111)": {"form": "a layer of SiC₅H₁₄N and H from SiMe₃(NMe₂), held by C–Si bonds (SiMe₃(NMe₂) → SiC₅H₁₄N* + H*)", "molecules_in_the_cell": 3, "molecules_per_nm2": 2.7, "height_Å": 6.5, "bonds_to_the_face": {"C–Si": {"for_each_molecule": 1.0, "mean_Å": 1.98}}, "share_of_the_face_hidden_from_above": 0.93, "widest_opening_from_above_Å": 1.3, "widest_opening_with_one_missing_Å": 3.6, "energy_of_adding_the_first_eV": {"r²SCAN+rVV10": -1.15, "rev-vdW-DF2": -0.9, "optB88-vdW": -0.94, "spread": "0.25 eV (22%)"}, "loss_by_heat": {"equation": "C₅H₁₄NSi* → CH₃* + C₄H₁₁NSi*", "doubts": ["Only the scission of one of each molecule's Si–C bonds was searched. Its other bonds may part far sooner.", "Some of these results are doubtful; see the notes after them."], "reaction_energy_eV": {"r²SCAN+rVV10": 0.21, "rev-vdW-DF2": 0.39, "optB88-vdW": 0.48, "spread": "0.27 eV (129%)"}, "vibrations": "calculated and estimated", "log10_rate_of_crossing_its_top_per_molecule_per_second": {"r²SCAN+rVV10": [-16.5, -10.9, -7.1], "rev-vdW-DF2": [-16.2, -10.7, -6.9], "optB88-vdW": [-18.0, -12.1, -8.1], "spread": [1.8, 1.4, 1.2]}, "notes_on_the_results": {"doubts": ["In C₅H₁₄NSi* → CH₃* + C₄H₁₁NSi* nothing was followed to the gas. Its products lie where the path ended, which may be far above their lowest places. So the molecule may decompose nearly as fast as it crosses that top."]}}}, "SiO₂": {"form": "a layer of SiC₃H₉ from SiMe₃(NMe₂), held by Si–O bonds, in place of some of the face's H (SiMe₃(NMe₂) + H* → SiC₃H₉* + C₂H₇N)", "molecules_in_the_cell": 4, "molecules_per_nm2": 2.8, "height_Å": 3.1, "bonds_to_the_face": {"Si–O": {"for_each_molecule": 1.0, "mean_Å": 1.67}}, "share_of_the_face_hidden_from_above": 0.79, "widest_opening_from_above_Å": 3.2, "face's_protons_left_in_the_cell": {"O–H": 2}, "energy_of_adding_the_first_eV": {"r²SCAN+rVV10": -1.06, "rev-vdW-DF2": -0.97, "optB88-vdW": -1.11, "HSE06-D3(BJ)": -1.12, "ωB97M-V": -1.06, "spread": "0.15 eV (14%)"}, "loss_by_heat": {"equation": "C₃H₉OSi* + H* → C₃H₁₀OSi", "doubts": ["Some of these results are doubtful; see the notes after them."], "reaction_energy_with_the_by_product_in_the_gas_eV": {"r²SCAN+rVV10": 2.16, "rev-vdW-DF2": 1.95, "optB88-vdW": 2.21, "HSE06-D3(BJ)": 2.31, "ωB97M-V": 2.17, "spread": "0.36 eV (17%)"}, "vibrations": "calculated and estimated", "log10_rate_per_molecule_per_second": {"r²SCAN+rVV10": [-5.6, -1.4, 1.1], "rev-vdW-DF2": [-3.7, -0.4, 1.9], "optB88-vdW": [-6.0, -1.5, 1.2], "HSE06-D3(BJ)": [-7.2, -2.5, 0.2], "ωB97M-V": [-1.7, 0.8]}, "notes_on_the_results": {"doubts": ["Its top has no imaginary vibration among the atoms that were moved, so it's very flat, or needs more of the face to move.", "A path with a saddle 0.28 eV lower was passed over, for its poorer product or its other stages.", "The step C₃H₉OSi* + H* → C₃H₁₀OSi uses up a cell's 2 remaining acidic H, so by itself it can take at most 2 of its 4 molecules, and only thins the layer.", "The layer is crowded, in that its weakest molecule gains 0.4 eV less than a lone one in r²SCAN+rVV10. Any one molecule's loss can relieve that, so a fast loss may only thin the layer."]}}, "loss_by_H₂O": {"equation": "C₃H₉Si* + H₂O → C₃H₁₀OSi + H*", "doubts": ["Some of these results are doubtful; see the notes after them."], "reaction_energy_with_the_by_product_in_the_gas_eV": {"rev-vdW-DF2": 0.29, "optB88-vdW": 0.51, "HSE06-D3(BJ)": 0.46, "ωB97M-V": 0.45}, "vibrations": "calculated", "log10_rate_per_molecule_per_second": {"rev-vdW-DF2": [-12.5, -9.8], "HSE06-D3(BJ)": [-14.0, -11.0, -9.0], "ωB97M-V": [-13.4, -10.5, -8.6]}, "notes_on_the_results": {"doubts": ["The layer is crowded, in that its weakest molecule gains 0.4 eV less than a lone one in r²SCAN+rVV10. Any one molecule's loss can relieve that, so a fast loss may only thin the layer."]}}}}, "precursor_on_a_full_layer": {"CoSi₂(111)": {"cell": "1.10 nm², with 147 atoms in the slab and its layer, 3×3 k-points and a cutoff of 510 eV", "not_searched": ["No attack on the inhibitor was searched, since none of the usual sorts suits it and this precursor."], "whole_molecule": {"held_by": "no bond or hydrogen bond, going by distances", "shortest_distances_Å": {"its Hf to an inhibitor's H": 2.9}, "height_of_its_Hf_above_the_undisturbed_layer's_highest_heavy_atom_Å": 2.3, "bader_charge_of_the_bound_molecule_e": 0.0, "binding_energy_eV": {"r²SCAN+rVV10": -0.36, "rev-vdW-DF2": -0.32, "optB88-vdW": -0.49, "spread": "0.17 eV (47%)"}, "vibrations": "estimated", "desorption": {"log10_rate_constant_per_second": {"r²SCAN+rVV10": ["at once", "at once", "at once"], "rev-vdW-DF2": ["at once", "at once", "at once"], "optB88-vdW": [11.9, 12.8, "at once"]}}}}, "SiO₂": {"note": "These take the layer as given, though r²SCAN+rVV10 doesn't show it to stay at 350 °C.", "cell": "1.45 nm², with 149 atoms in the slab and its layer, 1×1 k-points and a cutoff of 540 eV", "whole_molecule": {"held_by": "no bond or hydrogen bond, going by distances", "shortest_distances_Å": {"its Hf to an inhibitor's C": 2.93}, "height_of_its_Hf_above_the_undisturbed_layer's_highest_heavy_atom_Å": 0.3, "bader_charge_of_the_bound_molecule_e": -0.02, "binding_energy_eV": {"r²SCAN+rVV10": -0.53, "rev-vdW-DF2": -0.39, "optB88-vdW": -0.66, "HSE06-D3(BJ)": -0.67, "ωB97M-V": -0.62, "spread": "0.28 eV (53%)"}, "vibrations": "estimated", "desorption": {"log10_prefactor_per_second_at_250_C": 16.5, "log10_rate_constant_per_second": {"r²SCAN+rVV10": [11.5, 12.5, 13.1], "rev-vdW-DF2": ["at once", "at once", "at once"], "optB88-vdW": [10.0, 11.3, 12.1], "HSE06-D3(BJ)": [9.8, 11.1, 12.0], "ωB97M-V": [10.4, 11.6, 12.4]}}}, "fastest_reaction_by_r²SCAN+rVV10_at_250_C": {"equation": "O–H* + HfCl₄ → O–HfCl₃* + HCl", "doubts": ["Some of these results are doubtful; see the notes after them."], "sort": "exchange of its Cl with the face's O–H", "lengths_at_its_top_Å": {"O–H, parting": 1.55, "H–Cl, forming": 1.36, "Hf–O, forming": 2.05}, "vibrations": "calculated and from the clean face and estimated", "log10_prefactor_per_second_at_250_C": 11.6, "notes_on_the_results": {"doubts": ["Its product is a lower form that another search met, perhaps at another place, and no path to that form was searched."]}}, "other_reactions": [{"equation": "O–[C₃H₉Si]* + HfCl₄ → O–HfCl₃* + [C₃H₉Si]Cl, where the inhibitor's group is in square brackets", "doubts": ["Some of these results are doubtful; see the notes after them."], "notes_on_the_results": {"doubts": ["Its saddle wasn't followed down to the reactants and the products.", "Its product is a lower form that another search met, perhaps at another place, and no path to that form was searched."]}}]}}, "precursor_on_a_layer_with_one_molecule_missing": {"CoSi₂(111)": {"cell": "1.10 nm², with 125 atoms in the slab and its layer, 3×3 k-points and a cutoff of 510 eV", "not_searched": ["No attack on the inhibitor was searched, since none of the usual sorts suits it and this precursor."], "whole_molecule": "No adsorbed state in which it stays whole is given.", "notes_on_the_results": {"doubts": ["No sound bound state of the whole precursor was found."]}}, "SiO₂": {"note": "These take the layer as given, though r²SCAN+rVV10 doesn't show it to stay at 350 °C.", "cell": "1.45 nm², with 137 atoms in the slab and its layer, 1×1 k-points and a cutoff of 540 eV", "whole_molecule": {"held_by": "bonding of its Hf to the face's O", "shortest_distances_Å": {"its Hf to the face's O": 2.35}, "height_of_its_Hf_above_the_undisturbed_layer's_highest_heavy_atom_Å": -0.4, "bader_charge_of_the_bound_molecule_e": -0.06, "binding_energy_eV": {"r²SCAN+rVV10": -0.91, "rev-vdW-DF2": -0.67, "optB88-vdW": -0.95, "HSE06-D3(BJ)": -0.96, "ωB97M-V": -1.04, "spread": "0.37 eV (41%)"}, "vibrations": "estimated", "desorption": {"log10_prefactor_per_second_at_250_C": 17.4, "log10_rate_constant_per_second": {"r²SCAN+rVV10": [6.4, 8.5, 9.9], "rev-vdW-DF2": [9.2, 10.8, 11.9], "optB88-vdW": [5.9, 8.1, 9.6], "HSE06-D3(BJ)": [5.8, 8.0], "ωB97M-V": [4.8, 7.2, 8.8]}}}, "fastest_reaction_by_r²SCAN+rVV10_at_250_C": {"equation": "O–H* + HfCl₄ → O–HfCl₃* + HCl", "sort": "exchange of its Cl with the face's O–H", "lengths_at_its_top_Å": {"O–H, parting": 1.37, "H–Cl, forming": 1.45, "Hf–O, forming": 2.12}, "desorption_barrier_of_the_by_product_eV": {"r²SCAN+rVV10": 0.49, "rev-vdW-DF2": 0.39, "optB88-vdW": 0.46, "HSE06-D3(BJ)": 0.42, "ωB97M-V": 0.45, "spread": "0.10 eV (20%)"}, "vibrations": "calculated and from the clean face and estimated", "log10_prefactor_per_second_at_250_C": 13.1}, "other_reactions": [{"equation": "O–[C₃H₉Si]* + HfCl₄ → O–HfCl₃* + [C₃H₉Si]Cl, where the inhibitor's group is in square brackets"}]}}, "run_times": {"about": "Measured hours of all the calculations that this pair draws on, most of which other records share. A card is a GPU.", "programs": ["dft", "dft", "PET-MAD-S 1.6.0", "simple-dftd3 1.7"], "r²SCAN+rVV10": {"core_hours": 852.76}, "rev-vdW-DF2": {"core_hours": 76.53}, "optB88-vdW": {"core_hours": 94.03}, "HSE06-D3(BJ)": {"core_hours": 7.78, "card_hours": 0.2}, "ωB97M-V": {"core_hours": 23.59, "card_hours": 0.39}, "searches, and other runs": {"core_hours": 415.33, "card_hours": 0.19}}}